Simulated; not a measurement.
{"formula": "BaNi4Si12", "space_group": "Im-3", "property": "electric field gradients and quadrupole couplings", "method": {"name": "r²SCAN", "program": "dft", "known_error": "In our tests on 74 crystals, 83 quadrupole couplings of various elements lay typically 10% from the measured ones, and within 25% four times in five, though small ones can be far off."}, "caution": "Some of these results are doubtful; see the notes after them.", "structure": {"cell": {"a": 8.145}, "sites": [["Ba", "2a", 0, 0, 0], ["Ni", "8c", 0.25, 0.25, 0.25], ["Si", "24g", 0, 0.169, 0.3551]], "relaxed_in": "r²SCAN", "starting_structure": "a guess, made by putting other elements into a known structure and scaling its cell"}, "values": {"sites": null}, "ground_state": {"method": "r²SCAN", "program": "dft", "energy_above_hull_meV_per_atom": 250, "magnetic_order": "none"}, "notes_on_the_results": {"notes": ["The gradients are for atoms at rest. Vzz is the tensor's principal value of largest size, in 10²¹ V/m², and η its asymmetry. C_Q is the size of eQVzz/h, for ⁶¹Ni, which has spin 3/2 and Q = +162 mb (Stone, IAEA, INDC(NDS)-0833, 2021). None is given as a value, since a gradient at Ni didn't settle.", "The gradient at Ni didn't settle, since its Vzz of about −0.52 changes by 0.16 on a coarser mesh of k-points.", "Vzz at other sites: Ba 0 by symmetry, Si +5.07.", "At another element's site that isn't called unsure, a coarser mesh of k-points may change the gradient by up to a quarter, or by 0.04 × 10²¹ V/m² where it is small."]}, "run_times": {"this_property": ["r²SCAN single point with electric field gradients (17 atoms, 9×9×9 k-mesh): 8 s on 16 vCPUs (AMD EPYC).", "r²SCAN single point with electric field gradients (17 atoms, 7×7×7 k-mesh): 12 s on 4 vCPUs (AMD EPYC).", "Together these used 2.9 vCPU-minutes."]}}